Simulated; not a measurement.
{"material": "amorphous B₀.₆Y₀.₄O₁.₅ on 4H-SiC", "family": "amorphous insulators on GaN and silicon carbide", "design": {"channel": "4H-SiC", "host": "B", "guest": "Y", "share": 0.4, "nitrogen": 0}, "what": "one cell of amorphous B₀.₆Y₀.₄O₁.₅", "formula": "Y19B29O72", "method": "Quenched from the melt with the learned potential PET-MAD, which also gave the vibrations, and relaxed with its cell in r²SCAN (our DFT code). The gap with vibrations is from one snapshot, so its difference from the gap at rest is noisy. A gap is at Γ. It passes over one filled level for every 20 anions, and up to as many empty ones that are spread over fewer than ten atoms. The optical permittivity is from r²SCAN in VASP.", "check_against_measurements": {"summary": "Barriers for holes were compared with 18 photoemission values from three groups, mostly of simple oxides on GaN. A change of insulator within one group's values was 0.63 eV off, against 1.03 eV for predicting no change, but among the metal oxides alone it was hardly better than predicting no change. Barriers for electrons failed the same check (1.6 eV off, no better than no change), and oxynitrides, the interface's own dipole and the other properties are unchecked.", "properties": {"barrier for holes": {"bar": "missed, with an error in a change of 0.63 eV, where 0.5 was allowed and predicting no change gives 1.03", "least_change_taken_as_resolved": "0.65 eV"}}, "failed": {"barrier for electrons": "an error in a change of 1.63 eV, against a bar of 0.50 and 1.60 for predicting no change"}}, "known_limit": "Against 12 measured cases on GaN and SiC, ten of this method's conduction edges were within about 0.8 eV, as often high as low. MgO's was about 3 eV too low, and that of an oxide of Al and Ti 1.5 eV too high. So a change in the barrier for electrons between insulators was no better than predicting none.", "caveats": ["By our own rule, a cell is partly crystallised if its cations' strongest Bragg peak is over half a perfect crystal's. Glassy ones have 0.15 to 0.4 of it, and some lie between.", "The hybrid's gaps of these glasses can miss those of real films by about 2 eV either way. Silica's is 9.9 eV against a measured 8.9 (Afanas'ev and Stesmans, 2000), and MgO's barriers on GaN are 2.3 eV for holes and 0.1 for electrons, against a measured 1.2 and 2.8 (Supardan and colleagues, 2019)."], "quench_ps": 14.4, "partly_crystallised": false, "density_g_cm3": 3.497, "optical_permittivity_zz": 2.911, "gap_ev": {"r2scan": 5.222, "hse06": 6.327, "dielectric_dependent_pbe0": 7.986, "dielectric_dependent_pbe0_with_vibrations": 7.727}, "cations": {"B": {"anions_around": 3.034, "median_bond_angstrom": 1.372}, "Y": {"anions_around": 7.053, "median_bond_angstrom": 2.335}}, "largest_force_left_ev_angstrom": 0.026, "structure_from_learned_potential": {"lattice_angstrom": [[11.501, 0.0, 0.0], [0.0, 11.501, 0.0], [0.0, 0.0, 11.501]], "sites_fractional": [["O", 0.6675, 0.8641, 0.6998], ["O", 0.6592, 0.2216, 0.7188], ["O", 0.298, 0.1683, 0.7132], ["O", 0.8132, 0.0083, 0.324], ["B", 0.0846, 0.9656, 0.4394], ["O", 0.9809, 0.1391, 0.0005], ["B", 0.512, 0.4569, 0.0461], ["O", 0.7221, 0.1829, 0.2919], ["B", 0.3657, 0.1988, 0.9549], ["O", 0.1919, 0.6598, 0.5021], ["O", 0.7048, 0.7664, 0.5223], ["O", 0.1246, 0.1888, 0.2254], ["Y", 0.66, 0.1366, 0.8938], ["O", 0.4589, 0.554, 0.0022], ["B", 0.5653, 0.9134, 0.7353], ["O", 0.8944, 0.5647, 0.141], ["B", 0.9059, 0.2339, 0.0159], ["B", 0.1849, 0.6629, 0.8639], ["B", 0.3667, 0.8266, 0.7516], ["B", 0.2439, 0.9248, 0.2026], ["Y", 0.1157, 0.8132, 0.0376], ["O", 0.9465, 0.6678, 0.472], ["Y", 0.2636, 0.1831, 0.3676], ["B", 0.4695, 0.3508, 0.2493], ["O", 0.1301, 0.8986, 0.2175], ["B", 0.3616, 0.1795, 0.6135], ["Y", 0.8278, 0.8211, 0.3904], ["O", 0.5212, 0.7855, 0.0553], ["B", 0.0222, 0.3183, 0.7517], ["O", 0.6051, 0.3808, 0.5898], ["O", 0.6549, 0.6471, 0.1325], ["B", 0.9562, 0.9484, 0.7518], ["O", 0.6489, 0.6557, 0.6809], ["O", 0.6779, 0.7036, 0.9362], ["O", 0.7695, 0.3841, 0.2568], ["O", 0.4634, 0.8821, 0.677], ["Y", 0.2876, 0.3616, 0.7711], ["B", 0.3557, 0.6022, 0.7664], ["O", 0.0802, 0.9733, 0.9377], ["O", 0.4205, 0.5033, 0.7542], ["O", 0.9293, 0.6202, 0.6719], ["O", 0.2362, 0.5882, 0.7822], ["Y", 0.3616, 0.6758, 0.1167], ["B", 0.6178, 0.7194, 0.0377], ["O", 0.5749, 0.3203, 0.3013], ["O", 0.418, 0.2893, 0.6125], ["O", 0.369, 0.3233, 0.3043], ["O", 0.48, 0.1736, 0.9452], ["O", 0.3228, 0.7808, 0.3284], ["O", 0.7188, 0.6269, 0.3284], ["O", 0.6882, 0.8137, 0.251], ["B", 0.4224, 0.0075, 0.2699], ["Y", 0.788, 0.4296, 0.0627], ["O", 0.8154, 0.52, 0.5194], ["O", 0.4907, 0.9677, 0.3559], ["O", 0.7905, 0.2368, 0.9968], ["O", 0.4652, 0.0589, 0.1745], ["O", 0.9343, 0.7412, 0.0383], ["O", 0.8363, 0.5074, 0.8844], ["Y", 0.6195, 0.581, 0.4971], ["Y", 0.1462, 0.2854, 0.0479], ["B", 0.3945, 0.6906, 0.362], ["Y", 0.2602, 0.493, 0.4383], ["O", 0.1853, 0.9165, 0.4738], ["Y", 0.8768, 0.6961, 0.8489], ["O", 0.0956, 0.5288, 0.3098], ["B", 0.9875, 0.0456, 0.9254], ["O", 0.081, 0.716, 0.8393], ["O", 0.3211, 0.3109, 0.9528], ["O", 0.3595, 0.1063, 0.5225], ["O", 0.929, 0.1804, 0.2902], ["O", 0.6104, 0.4221, 0.9876], ["O", 0.1989, 0.4247, 0.6143], ["O", 0.2411, 0.6869, 0.963], ["Y", 0.8935, 0.5279, 0.3344], ["O", 0.0583, 0.971, 0.6972], ["B", 0.4874, 0.3744, 0.5627], ["B", 0.8939, 0.6007, 0.5615], ["B", 0.131, 0.3383, 0.5693], ["Y", 0.2191, 0.012, 0.7964], ["O", 0.6499, 0.0145, 0.0395], ["O", 0.0825, 0.0782, 0.3921], ["O", 0.469, 0.405, 0.1439], ["B", 0.6906, 0.3011, 0.2821], ["Y", 0.6447, 0.9982, 0.2179], ["O", 0.3836, 0.5893, 0.2998], ["B", 0.9197, 0.6809, 0.1401], ["O", 0.9061, 0.3436, 0.7703], ["B", 0.6629, 0.3291, 0.6856], ["O", 0.1712, 0.4538, 0.1266], ["O", 0.9585, 0.3313, 0.0563], ["O", 0.9351, 0.729, 0.2497], ["B", 0.6832, 0.6965, 0.2378], ["Y", 0.3727, 0.886, 0.4978], ["O", 0.1048, 0.3166, 0.8359], ["B", 0.828, 0.1228, 0.3085], ["O", 0.2845, 0.1101, 0.9654], ["O", 0.4679, 0.7077, 0.4543], ["Y", 0.1198, 0.7427, 0.3476], ["O", 0.2993, 0.0038, 0.2793], ["O", 0.5631, 0.9881, 0.8228], ["Y", 0.0853, 0.7689, 0.6308], ["O", 0.9928, 0.8923, 0.4495], ["B", 0.0427, 0.1453, 0.2975], ["O", 0.4473, 0.4636, 0.5008], ["O", 0.1555, 0.3104, 0.4562], ["O", 0.2646, 0.8392, 0.6793], ["B", 0.1413, 0.5413, 0.1961], ["O", 0.4109, 0.7053, 0.7702], ["B", 0.826, 0.4239, 0.8006], ["B", 0.6738, 0.7642, 0.6357], ["O", 0.906, 0.8444, 0.7344], ["O", 0.7149, 0.4194, 0.7522], ["O", 0.3011, 0.878, 0.1084], ["Y", 0.5844, 0.5638, 0.8409], ["O", 0.1641, 0.6591, 0.1708], ["O", 0.3483, 0.8888, 0.8577], ["O", 0.0466, 0.2873, 0.6365], ["O", 0.9102, 0.0297, 0.8358], ["Y", 0.4565, 0.9711, 0.9944]]}, "structure_after_r2scan": {"lattice_angstrom": [[11.43, 0.185, 0.294], [0.185, 11.333, 0.145], [0.294, 0.145, 11.577]], "sites_fractional": [["O", 0.6799, 0.8601, 0.6941], ["O", 0.6833, 0.2048, 0.7033], ["O", 0.2996, 0.1657, 0.7152], ["O", 0.82, 0.0024, 0.3023], ["B", 0.08, 0.9666, 0.4453], ["O", 0.9726, 0.1452, 0.015], ["B", 0.4997, 0.4626, 0.0452], ["O", 0.7106, 0.1742, 0.2818], ["B", 0.3725, 0.1984, 0.9549], ["O", 0.1856, 0.6585, 0.5061], ["O", 0.7039, 0.7668, 0.5123], ["O", 0.1163, 0.1962, 0.2324], ["Y", 0.6768, 0.1331, 0.8873], ["O", 0.4519, 0.562, 0.9929], ["B", 0.5755, 0.9149, 0.7282], ["O", 0.8929, 0.568, 0.1631], ["B", 0.8956, 0.2447, 0.0246], ["B", 0.1805, 0.6635, 0.8653], ["B", 0.378, 0.8254, 0.7506], ["B", 0.2446, 0.9299, 0.2058], ["Y", 0.0948, 0.8201, 0.066], ["O", 0.9399, 0.6566, 0.439], ["Y", 0.2524, 0.1804, 0.375], ["B", 0.4509, 0.3551, 0.2446], ["O", 0.131, 0.9066, 0.2329], ["B", 0.366, 0.1776, 0.6147], ["Y", 0.8328, 0.8174, 0.3772], ["O", 0.524, 0.7865, 0.0663], ["B", 0.0222, 0.3145, 0.7657], ["O", 0.6172, 0.3718, 0.5829], ["O", 0.6582, 0.6367, 0.1329], ["B", 0.9601, 0.9661, 0.763], ["O", 0.6561, 0.6525, 0.676], ["O", 0.6783, 0.7031, 0.9371], ["O", 0.7539, 0.3792, 0.2551], ["O", 0.4757, 0.8811, 0.6722], ["Y", 0.2948, 0.3613, 0.7749], ["B", 0.3674, 0.5955, 0.7745], ["O", 0.0733, 0.976, 0.9482], ["O", 0.4361, 0.4957, 0.7537], ["O", 0.9262, 0.646, 0.6472], ["O", 0.2507, 0.5769, 0.804], ["Y", 0.3562, 0.6815, 0.1129], ["B", 0.6201, 0.7166, 0.0414], ["O", 0.5568, 0.3108, 0.2816], ["O", 0.4322, 0.2805, 0.6171], ["O", 0.3516, 0.3312, 0.3105], ["O", 0.4891, 0.176, 0.9393], ["O", 0.3203, 0.7894, 0.3358], ["O", 0.7176, 0.6119, 0.3289], ["O", 0.6938, 0.8024, 0.2459], ["B", 0.4251, 0.0106, 0.2611], ["Y", 0.7775, 0.4491, 0.0682], ["O", 0.8221, 0.5135, 0.5232], ["O", 0.4908, 0.9711, 0.3478], ["O", 0.781, 0.2477, 0.0046], ["O", 0.4716, 0.0556, 0.1618], ["O", 0.9322, 0.7203, 0.0208], ["O", 0.8156, 0.5104, 0.8749], ["Y", 0.6194, 0.58, 0.4992], ["Y", 0.1394, 0.2871, 0.0492], ["B", 0.3932, 0.695, 0.3629], ["Y", 0.2661, 0.4878, 0.4393], ["O", 0.1832, 0.929, 0.4864], ["Y", 0.8763, 0.7001, 0.838], ["O", 0.0994, 0.519, 0.3135], ["B", 0.9824, 0.0552, 0.9373], ["O", 0.0789, 0.7007, 0.8176], ["O", 0.3212, 0.3109, 0.9563], ["O", 0.3605, 0.1101, 0.521], ["O", 0.9166, 0.1887, 0.2998], ["O", 0.6048, 0.4243, 0.997], ["O", 0.2065, 0.4186, 0.6197], ["O", 0.2199, 0.7051, 0.9629], ["Y", 0.8948, 0.4912, 0.3406], ["O", 0.0652, 0.9865, 0.7085], ["B", 0.4987, 0.3661, 0.5609], ["B", 0.8949, 0.6054, 0.5451], ["B", 0.1313, 0.34, 0.5797], ["Y", 0.2237, 0.011, 0.8078], ["O", 0.6628, 0.0023, 0.0246], ["O", 0.0687, 0.0818, 0.3988], ["O", 0.4427, 0.4187, 0.1434], ["B", 0.6749, 0.294, 0.2715], ["Y", 0.6498, 0.9885, 0.2026], ["O", 0.3819, 0.5948, 0.3005], ["B", 0.9202, 0.6813, 0.134], ["O", 0.9044, 0.3342, 0.7942], ["B", 0.6737, 0.3162, 0.6774], ["O", 0.1608, 0.4551, 0.1202], ["O", 0.9476, 0.3422, 0.0608], ["O", 0.9505, 0.7593, 0.217], ["B", 0.686, 0.6836, 0.2382], ["Y", 0.375, 0.8906, 0.4985], ["O", 0.1067, 0.3103, 0.8437], ["B", 0.8207, 0.1207, 0.2991], ["O", 0.2941, 0.1065, 0.9662], ["O", 0.4668, 0.7065, 0.4519], ["Y", 0.1174, 0.7358, 0.3518], ["O", 0.3005, 0.012, 0.2734], ["O", 0.5708, 0.9918, 0.8128], ["Y", 0.0925, 0.784, 0.6339], ["O", 0.9939, 0.8849, 0.4544], ["B", 0.0323, 0.151, 0.3044], ["O", 0.4559, 0.4556, 0.4972], ["O", 0.1481, 0.3151, 0.4652], ["O", 0.2746, 0.8408, 0.6829], ["B", 0.1413, 0.5374, 0.1988], ["O", 0.4203, 0.7004, 0.7707], ["B", 0.8167, 0.4156, 0.8042], ["B", 0.6805, 0.7618, 0.628], ["O", 0.9089, 0.864, 0.7479], ["O", 0.711, 0.405, 0.7517], ["O", 0.2974, 0.8804, 0.1089], ["Y", 0.5934, 0.5626, 0.8398], ["O", 0.1687, 0.657, 0.1772], ["O", 0.3606, 0.8867, 0.856], ["O", 0.0437, 0.2932, 0.6491], ["O", 0.9095, 0.0494, 0.8468], ["Y", 0.4639, 0.9699, 0.9858]]}, "run_times": ["r²SCAN and HSE06 on the channel's crystal in our DFT code (8 atoms): 8 s on 16 vCPUs (Intel Xeon).", "melt, quench and vibrations of the glass with PET-MAD, 6 runs (120 atoms): 2,183 to 2,695 s each on 4 vCPUs (AMD EPYC).", "r²SCAN relaxation of the glass in our DFT code, 6 runs (120 atoms): 312 to 987 s each on 16 vCPUs (Intel Xeon).", "levels of the glass in our DFT code, once with HSE06 and twice with dielectric-dependent PBE0, 6 runs (120 atoms): 339 to 738 s each on 16 vCPUs (Intel Xeon).", "melt and quench of the insulator on the channel with PET-MAD, 10 runs (285 atoms): 824 to 1,957 s each on 16 vCPUs (AMD EPYC, Intel Xeon).", "r²SCAN relaxation of the stack in our DFT code, 10 runs (381 atoms): 216 to 492 s each on 16 vCPUs (Intel Xeon)."]}